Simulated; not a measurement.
{"formula": "Sr2MgUO6", "space_group": "P2_1/c", "property": "point defect", "of": {"defect": "F on O's site", "site": ["O", "4e", 0.3268, 0.0186, 0.2518]}, "method": {"name": "r²SCAN supercell at one k-point, searched from several starting structures in PBEsol, corrected for its size, and set against HSE06's band edges", "program": "VASP 6.6.1, with our DFT code for the band edges and the permittivity, and pydefect 0.10.1 for the correction"}, "notes": ["Charges from +1 to −1 were calculated, in a supercell of 80 atoms whose images lie 11.6 Å apart. There, at one mean-value k-point, away from Γ, VASP relaxed twelve defect structures with PBEsol, and then, with r²SCAN, the best at each charge that the defect held. A relaxation stops, often at its first step in the second functional, once it is predicted to gain under 4 meV more in the first or 8 meV in the second, and that gain is counted. One that runs out of steps may have up to 50 meV left. The size correction (after Kumagai and Oba) uses a static permittivity of 13.3 to 14.7 by axis. Of three sites it is on the one that is lowest at a charge of +1, by 0.00 and 0.03 eV in PBEsol. Its other charges were started only there, and on another site its levels may differ.", "The band edges are HSE06's, by our DFT code, 4.0 eV apart. Aligned by the mean electrostatic potential, HSE06's valence-band top lies 0.78 eV below r²SCAN's, and its conduction-band bottom 0.87 eV above r²SCAN's, whose gap is 2.38 eV with the supercell's settings. These values leave out spin–orbit coupling, which narrows the ground state's gap by 0.29 eV. Unless it is said below, a deep level stays put while those edges move, so its depth changes by that edge's shift.", "Only the nearest neighbours are listed, so longer bonds may be left out.", "The remaining notes are on the crystal's structure and ground state.", "Where empty 5f levels set the gap, that in r²SCAN can be far narrower than a hybrid functional's, and we haven't tested it against measurement.", "With spin–orbit coupling a gap in r²SCAN is usually too narrow, so it needn't be nearer the real one than the gap without."], "caution": "Some of these results are doubtful; see the notes after them.", "structure": {"cell": {"a": 5.789, "b": 5.823, "c": 10.009, "beta": 125.16}, "sites": [["Sr", "4e", 0.2412, 0.0332, 0.7487], ["Mg", "2a", 0, 0, 0], ["U", "2d", 0.5, 0, 0.5], ["O", "4e", 0.1779, 0.2122, 0.462], ["O", "4e", 0.2468, 0.7167, 0.4592], ["O", "4e", 0.3268, 0.0186, 0.2518]], "relaxed_in": "r²SCAN", "starting_structure": "a calculated one from the Materials Project"}, "values": {"stable_charges": null, "transition_levels": null, "formation_energy_with_fermi_level_at_valence_band_top_eV": null, "formation_energy_with_fermi_level_in_mid_gap_eV": null}, "ground_state": {"method": "r²SCAN", "program": "our DFT code", "energy_above_hull_meV_per_atom": 9, "magnetic_order": "none"}, "notes_on_the_results": {"notes": ["The defect's levels aren't settled, since at a charge of −1 a run didn't finish or didn't settle.", "The study goes on without counting those runs of the defect, so none of the numbers below is settled. That leaves no calculated state at a charge of −1, though one there may be stable. It may lie far lower, so any formation energy below may be far too high, and any charge beyond those that were calculated is a guess. As the Fermi level rises through the gap, the defect's charge goes from +1 to 0. (+1/0) lies 2.66 eV above the valence-band top and 1.37 eV below the conduction-band bottom. A missing state could only deepen the donor level.", "At a charge of +1, it has 1 Mg at 2.09 Å, 1 U at 2.31 Å and 2 Sr at 2.55 to 2.74 Å, where O had 1 U at 2.08 Å, 1 Mg at 2.11 Å and 2 Sr at 2.52 to 2.65 Å. At a charge of 0, with one unpaired electron and 87% of the atoms' spin on one U, it has 1 Mg at 2.05 Å, 1 U at 2.35 Å and 2 Sr at 2.51 to 2.70 Å, where O had 1 U at 2.08 Å, 1 Mg at 2.11 Å and 2 Sr at 2.52 to 2.65 Å.", "Formation energy, not settled: 0.06 eV with the Fermi level in mid-gap (−1.96 eV at the valence-band top and 0.70 eV at the conduction-band bottom), under the conditions of growth that favour the defect most, with chemical potentials, counted from the elements at 0 K, of −4.54 eV for F and −2.62 eV for O, in equilibrium with solid Sr₂UO₅ from the Materials Project, solid SrF₂ from the Materials Project, solid Sr₃UO₆ from the Materials Project and solid Sr₅U₅O₁₈ from the Materials Project. Where the energy is below zero, the defect would form until it had moved the Fermi level. These energies put the crystal 9 meV per atom above its competing phases of other formulas, which is within the functional's error, so it is taken as level with them, which narrows the chemical potentials' range or fixes them.", "At a charge of 0 the defect can capture a hole from the valence-band top, which frees 2.66 eV. Its luminescence isn't settled, since its levels aren't, so these numbers are only for information. The atoms then move, by 1.9 amu^½ Å in mass-weighted distance, and give 0.96 eV to phonons, so the emission peaks at 1.70 eV. Of that relaxation, 0.36 eV is the correction for the cell's size, mostly for the ions' polarisation beyond it. The motion and its forces are only those within the cell. By the forces that set off that motion, the phonons' mean energy is 74 meV, and so the Huang–Rhys factor is 13. That makes the band 0.63 eV wide at half its height in the cold, and 0.67 eV at 300 K. The two states' parabolas cross 0.75 eV up, which is the classical barrier to capture without light. Any error in HSE06's gap passes into these energies.", "At a charge of −1 at least one starting structure didn't settle, or rearranged the whole cell, and is left out. Much of the conduction-band bottom lies on U, whose 5f levels r²SCAN misplaces, so the defect's levels are less sure than usual. At a charge of −1 the extra electrons spread widely from each of the search's usual starting structures that settled in PBEsol, whose conduction band lies too low. A DX centre isn't ruled out."], "on_the_method": {"known_error": "Twenty donors' levels were 0.15 eV from measured ones on average, but the seven deeper than 0.1 eV were 0.4 off and the worst 1.4; formation energies were 0.5 eV off for Schottky and Frenkel pairs, nearly all in halides, and a like calculation of neutral oxygen vacancies was 0.8 eV off."}}, "run_times": {"this_property": ["Our DFT code, r²SCAN single point (20 atoms, 36 k-points): 13 s on 4 vCPUs (AMD EPYC).", "Our DFT code, HSE06 single point with band energies (20 atoms, 36 k-points, bands at 5 k-points): 2.4 min on 16 vCPUs (AMD EPYC).", "Our DFT code, r²SCAN single point with band energies (20 atoms, 64 k-points, bands at 4 k-points): 20 s on 4 vCPUs (Intel Xeon 6975P-C).", "Our DFT code, r²SCAN DFPT Γ-point phonons, permittivity and Born charges with their ground state (20 atoms, 60 k-points, 96-point k-mesh for the field's response in a reduced basis): 82 min on 4 vCPUs (Intel Xeon Platinum 8259CL).", "pydefect, finite-size charge corrections, 12 runs: 2 to 3 s each on 4 vCPUs, summing to 25 s.", "Its runs, timed or not, include those on the perfect crystal, and any on an element, but not those behind its hull of competing phases."]}}